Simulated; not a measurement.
{"formula": "MgVP2O7", "space_group": "P-1", "property": "electric field gradients and quadrupole couplings", "method": {"name": "r²SCAN+U (U = 1 eV on V)", "program": "dft", "known_error": "In our tests on 74 crystals, none a known magnet or with a U, 83 quadrupole couplings lay typically 10% from the measured ones, but small ones can be far off, and in four salts with nearly degenerate d orbitals Fe's Mössbauer splittings were mostly 1.6 to 3 times too large."}, "notes": ["The gradients are for atoms at rest. Vzz is the tensor's principal value of largest size. A coupling is the size of eQVzz/h, for the isotope's tabulated quadrupole moment Q (Stone, IAEA, INDC(NDS)-0833, 2021). A site's number counts its element's sites in the structure's order.", "The gradients are those of the magnetic state, whose order, uneven filling of the orbitals or slight distortion can give a site a gradient or an asymmetry that the structure's symmetry forbids. Where it makes a site's atoms differ, the largest is given. An NQR line leaves out the hyperfine field of that order, which would split it.", "The remaining notes are on the crystal's structure and ground state.", "In our tests on oxides, the gap in r²SCAN with a U missed measured ones by 0.5 eV on average, and was about as often too wide as too narrow.", "r²SCAN+U can choose the wrong magnetic order, or give one to a crystal that really has none."], "caution": "The crystal's structure or ground state is in some doubt; see the notes after the results.", "values": {"sites": {"Mg": {"Vzz_1e21_V_per_m2": 1.24, "asymmetry": 0.39, "isotope": "25Mg", "quadrupole_coupling_size_MHz": 5.96, "highest_NQR_line_MHz": 1.74}, "V": {"Vzz_1e21_V_per_m2": 2.94, "asymmetry": 0.25, "Vzz_axis": "at 79° to its shortest bond (to O)", "isotope": "51V", "quadrupole_coupling_size_MHz": 3.7, "highest_NQR_line_MHz": 0.787}, "P1": {"Vzz_1e21_V_per_m2": 6.65, "asymmetry": 0.06}, "P2": {"Vzz_1e21_V_per_m2": 6.6, "asymmetry": 0.11}, "O1": {"Vzz_1e21_V_per_m2": 9.32, "asymmetry": 0.43, "isotope": "17O", "quadrupole_coupling_size_MHz": 5.77, "highest_NQR_line_MHz": 1.67}, "O2": {"Vzz_1e21_V_per_m2": 9.43, "asymmetry": 0.41, "isotope": "17O", "quadrupole_coupling_size_MHz": 5.84, "highest_NQR_line_MHz": 1.7}, "O3": {"Vzz_1e21_V_per_m2": 8.99, "asymmetry": 0.65, "isotope": "17O", "quadrupole_coupling_size_MHz": 5.57, "highest_NQR_line_MHz": 1.56}, "O4": {"Vzz_1e21_V_per_m2": 9.74, "asymmetry": 0.48, "isotope": "17O", "quadrupole_coupling_size_MHz": 6.03, "highest_NQR_line_MHz": 1.74}, "O5": {"Vzz_1e21_V_per_m2": 9.24, "asymmetry": 0.47, "isotope": "17O", "quadrupole_coupling_size_MHz": 5.72, "highest_NQR_line_MHz": 1.65}, "O6": {"Vzz_1e21_V_per_m2": 9.06, "asymmetry": 0.6, "isotope": "17O", "quadrupole_coupling_size_MHz": 5.61, "highest_NQR_line_MHz": 1.59}, "O7": {"Vzz_1e21_V_per_m2": 15.4, "asymmetry": 0.08, "isotope": "17O", "quadrupole_coupling_size_MHz": 9.54, "highest_NQR_line_MHz": 2.86}}}, "structure": {"cell": {"a": 5.315, "b": 6.507, "c": 7.395, "alpha": 80.3, "beta": 84.06, "gamma": 72.8}, "sites": [["Mg", "2i", 0.1858, 0.3473, 0.3465], ["V", "2i", 0.1888, 0.8404, 0.8396], ["P", "2i", 0.28, 0.3152, 0.9084], ["P", "2i", 0.2808, 0.8129, 0.4033], ["O", "2i", 0.1176, 0.652, 0.427], ["O", "2i", 0.1222, 0.5408, 0.8247], ["O", "2i", 0.1219, 0.151, 0.929], ["O", "2i", 0.1287, 0.0472, 0.3371], ["O", "2i", 0.409, 0.3122, 0.0835], ["O", "2i", 0.4341, 0.7919, 0.5721], ["O", "2i", 0.4852, 0.7536, 0.237]], "relaxed_in": "r²SCAN+U (U = 1 eV on V)", "starting_structure": "a calculated one from the Alexandria database"}, "ground_state": {"method": "r²SCAN+U", "program": "dft", "energy_above_hull_meV_per_atom": 18, "magnetic_order": "antiferromagnetic"}, "notes_on_the_results": {"notes": ["By Löwdin's projections, V's d orbitals hold 3.50 electrons, and dxy + dx²−y² − (dxz + dyz)/2 − dz² is +0.01, with z along the axis of Vzz. These counts move charge from anions to cations, so they compare only between sites with like neighbours, and to about 0.03 electron. A positive imbalance makes Vzz more positive, but uneven p orbitals, which aren't counted, often outweigh it.", "The remaining notes are on the crystal's structure and ground state.", "Another structure of this formula, one from the Materials Project in space group P2_1/c, lies 9 meV per atom below the crystal."]}, "run_times": {"this_property": ["r²SCAN+U single point with electric field gradients (22 atoms, 168 k-points, spin-polarised): 89 s on 16 vCPUs (Intel Xeon).", "r²SCAN+U single point (22 atoms, 168 k-points, spin-polarised): 2.6 min on 16 vCPUs (Intel Xeon).", "Together these used 65 vCPU-minutes."]}}